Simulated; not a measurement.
{"formula": "LaSF", "space_group": "P6_3/mmc", "property": "electric field gradients and quadrupole couplings", "method": {"name": "r²SCAN", "program": "dft", "known_error": "In our tests on 74 crystals, 83 quadrupole couplings of various elements lay typically 10% from the measured ones, and within 25% four times in five, though small ones can be far off."}, "notes": ["The gradients are for atoms at rest. Vzz is the tensor's principal value of largest size. A coupling is the size of eQVzz/h, for the isotope's tabulated quadrupole moment Q (Stone, IAEA, INDC(NDS)-0833, 2021). A site's number counts its element's sites in the structure's order.", "The remaining notes are on the crystal's structure and ground state.", "The gap in r²SCAN is typically 20 to 30% too narrow, by our tests."], "caution": "The crystal's structure or ground state is in some doubt; see the notes after the results.", "structure": {"cell": {"a": 4.308, "c": 17.547}, "sites": [["La", "2a", 0, 0, 0], ["La", "2c", "1/3", "2/3", 0.25], ["S", "4f", "1/3", "2/3", 0.0841], ["F", "2b", 0, 0, 0.25], ["F", "2d", "1/3", "2/3", 0.75]], "relaxed_in": "r²SCAN", "starting_structure": "a calculated one from the Alexandria database"}, "values": {"sites": {"La1": {"Vzz_1e21_V_per_m2": 6.9, "asymmetry": 0.0, "Vzz_axis": "along c", "isotope": "139La", "quadrupole_coupling_size_MHz": 34.4, "highest_NQR_line_MHz": 7.36}, "La2": {"Vzz_1e21_V_per_m2": 11.6, "asymmetry": 0.0, "Vzz_axis": "along c", "isotope": "139La", "quadrupole_coupling_size_MHz": 57.7, "highest_NQR_line_MHz": 12.4}, "S": {"Vzz_1e21_V_per_m2": 0.61, "asymmetry": 0.0, "isotope": "33S", "quadrupole_coupling_size_MHz": 1.03, "highest_NQR_line_MHz": 0.513}, "F1": {"Vzz_1e21_V_per_m2": 0.0}, "F2": {"Vzz_1e21_V_per_m2": -0.32, "asymmetry": 0.0}}}, "ground_state": {"method": "r²SCAN", "program": "dft", "energy_above_hull_meV_per_atom": 107, "magnetic_order": "none"}, "notes_on_the_results": {"notes": ["At F1, Vzz is under 0.005 in size, and is counted as zero.", "The remaining notes are on the crystal's structure and ground state.", "The crystal lies 107 meV per atom above another structure of this formula, a measured one (COD 1521890) in space group P4/nmm."]}, "run_times": {"this_property": ["r²SCAN single point with electric field gradients (12 atoms, 243 k-points): 6 s on 4 vCPUs (AMD EPYC)."]}}